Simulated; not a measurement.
{"formula": "GaAlO3", "space_group": "R32", "property": "point defect", "of": {"defect": "Si on Ga's site"}, "method": {"name": "HSE06 supercell at one k-point, with the atoms relaxed from where r²SCAN left them after a search in PBEsol, and corrected for its size, with r²SCAN's changes of energy in a larger supercell of 190 atoms", "program": "VASP 6.6.1, with our DFT code for the band gap and the permittivities, and pydefect 0.10.1 for the correction", "known_error": "Twenty donors' levels were 0.13 eV from measured ones on average, but the eight deeper than 0.1 eV were 0.3 off and the worst 1.2; those tests had no larger supercell and no relaxation in the hybrid."}, "notes": ["Charges from +1 to −1 were calculated, in a supercell of 80 atoms whose images lie 9.8 Å apart. There, at one mean-value k-point, away from Γ, VASP relaxed eleven defect structures with PBEsol, and then, with r²SCAN, the best at each charge that the defect held. A relaxation stops, often at its first step in the second functional, once it is predicted to gain under 4 meV more in the first or 8 meV in the second, and that gain is counted. One that runs out of steps may have up to 50 meV left. The size correction (after Kumagai and Oba) uses a static permittivity of 10.7 to 14.9 by axis.", "Only the nearest neighbours are listed, so longer bonds may be left out.", "The remaining notes are on the crystal's structure and ground state.", "The gap in r²SCAN is typically 20 to 30% too narrow, by our tests."], "caution": "Some of these results are doubtful; see the notes after them.", "values": {"host_band_gap_eV": 6.03, "stable_charges": [1, 0], "transition_levels": [{"charges": "+1/0", "above_valence_band_eV": 6.0, "below_conduction_band_eV": 0.03, "kind": "shallow donor"}]}, "structure": {"cell": {"a": 4.876, "c": 13.212}, "sites": [["Ga", "6c", 0, 0, 0.1043], ["Al", "6c", 0, 0, 0.3971], ["O", "9d", 0.3165, 0, 0], ["O", "9e", 0.7055, 0, 0.5]], "relaxed_in": "r²SCAN", "starting_structure": "an ordered model of a disordered alloy, made by putting other elements into a structure from the Materials Project or the Crystallography Open Database and relaxing it with the learned potential PET-OMat"}, "ground_state": {"method": "r²SCAN", "program": "our DFT code", "energy_above_hull_meV_per_atom": 20, "magnetic_order": "none"}, "notes_on_the_results": {"notes": ["VASP then relaxed the perfect cell and four of the defect's structures in HSE06, on the same lattice. The perfect cell's atoms hardly moved. The valence-band top is the perfect cell's highest level, moved by r²SCAN's step from its k-point to the true top. The gap of 6.03 eV is HSE06's by our DFT code on r²SCAN's structure, plus the 0.01 eV by which relaxing widened it at the cell's k-point.", "With r²SCAN, VASP also relaxed the states that are stable or nearly so in a larger supercell, of 190 atoms whose images lie 13.0 Å apart, and corrected them likewise. That changed their energies by −0.05 eV at +1 and −0.03 eV at 0. In the larger cell the electron gains nothing by trapping itself. HSE06 wasn't run in that cell, and its energies at those charges are given the same changes.", "As the Fermi level rises through the gap, the defect's charge goes from +1 to 0. (+1/0) is shallow: no deeper state of its electron was found, and a hydrogen-like model with a calculated band mass of 0.34 free-electron masses binds it by roughly 0.032 eV. No negative state was found to be stable in the gap.", "Counting from the valence-band top, the study from r²SCAN's energies, in HSE06's gap of 6.02 eV on r²SCAN's structure, has (+1/0) shallow, about 0.032 eV from the conduction-band bottom by a hydrogen-like model.", "At a charge of +1, it has 6 O at 1.77 to 1.89 Å, where Ga had 6 O at 1.91 to 2.07 Å.", "The defect's own relaxation in HSE06 gained 0.01 eV at +1, 0.01 eV at 0 and 0.02 eV at −1.", "These further numbers aren't settled. Another state at a charge of 0 isn't counted, since some of the charge is in a band. If it is counted, then by HSE06's own states, at +1, 0 and −1, (+1/0) lies 0.57 eV inside the conduction band. The energy of so spread an electron depends on the cell. At its one k-point, the perfect crystal's lowest empty level lies 0.98 eV above the conduction-band bottom, and the electron gains up to 0.18 eV by exchange with itself.", "A shallow level's depth isn't the hybrid's own, since the model takes its mass and permittivity from the study in r²SCAN. HSE06 often makes so wide a gap too narrow, by a few tenths of an eV or, in the widest, by over 2 eV, so levels may lie further from one edge or both than is given, and one just inside the true gap may be missed."]}, "run_times": {"this_property": ["Our DFT code, r²SCAN single point (10 atoms, 100 k-points): 5 s on 4 vCPUs (AMD EPYC).", "Our DFT code, HSE06 single point with band energies (10 atoms, 4×4×4 k-mesh, bands at 3 k-points): 18 s on 16 vCPUs (AMD EPYC).", "Our DFT code, r²SCAN single point with band energies (10 atoms, 6×6×6 k-mesh, bands at 4 k-points): 8 s on 4 vCPUs (AMD EPYC).", "Our DFT code, r²SCAN DFPT Γ-point phonons, permittivity and Born charges with their ground state (10 atoms, 100 k-points, further k-points of its own for the field's response): 11 s on 16 vCPUs (AMD EPYC).", "pydefect, finite-size charge corrections, 19 runs: 2 to 4 s each on 4 vCPUs (AMD EPYC), summing to 51 s.", "Its runs, timed or not, include those on the perfect crystal, and the semilocal search for the defect's structures."]}}